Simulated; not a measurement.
{"formula": "Y2Pt8P", "space_group": "Amm2", "property": "electric field gradients and quadrupole couplings", "method": {"name": "r²SCAN", "program": "dft", "known_error": "In our tests on 74 crystals, 83 quadrupole couplings of various elements lay typically 10% from the measured ones, and within 25% four times in five, though small ones can be far off."}, "notes": ["The gradients are for atoms at rest. Vzz is the tensor's principal value of largest size. A site's number counts its element's sites in the structure's order.", "Spin–orbit coupling is left out, which can move the gradients at and beside Pt. In our tests it moved some heavy elements' by next to nothing, and Bi's in Bi₂Se₃ by over half."], "caution": "Some of these results are doubtful; see the notes after them.", "structure": {"cell": {"a": 4.261, "b": 17.185, "c": 5.373}, "sites": [["Y", "4d", 0, 0.1254, 0], ["Pt", "2a", 0, 0, 0.476], ["Pt", "2b", 0.5, 0, 0.8527], ["Pt", "4d", 0, 0.2007, 0.5043], ["Pt", "4e", 0.5, 0.1094, 0.4863], ["Pt", "4e", 0.5, 0.2437, 0.7692], ["P", "2b", 0.5, 0, 0.2575]], "relaxed_in": "r²SCAN", "starting_structure": "a calculated one, made by putting other elements into a structure from the Materials Project or the Crystallography Open Database and relaxing it with the learned potential PET-OMat"}, "values": {"sites": {"Y": {"Vzz_1e21_V_per_m2": 4.14, "asymmetry": 0.05}, "Pt1": {"Vzz_1e21_V_per_m2": null}, "Pt2": {"Vzz_1e21_V_per_m2": null}, "Pt3": {"Vzz_1e21_V_per_m2": null}, "Pt4": {"Vzz_1e21_V_per_m2": null}, "Pt5": {"Vzz_1e21_V_per_m2": null}, "P": {"Vzz_1e21_V_per_m2": 4.33, "asymmetry": 0.46, "Vzz_axis": "along a"}}}, "ground_state": {"method": "r²SCAN", "program": "dft", "energy_above_hull_meV_per_atom": 0, "magnetic_order": "none"}, "notes_on_the_results": {"notes": ["In 10²¹ V/m², Vzz comes out as +10.8 (asymmetry 0.25) at Pt1, −14.1 (asymmetry 0.61) at Pt2, −21.9 (asymmetry 0.24) at Pt3, +12.3 (asymmetry 0.60) at Pt4 and −18.3 (asymmetry 0.92) at Pt5. That isn't given as a value, since it's what is left of large parts that cancel, on which our codes have disagreed.", "By Löwdin's projections, P's p orbital along the axis of Vzz holds 1.17 electrons, and the two across it 1.21 each on average. These counts move charge from anions to cations, so they compare only between sites with like neighbours, and to about 0.03 electron. In our tests an imbalance of under 0.2 electron followed the gradient poorly.", "At Y, a coarser mesh of k-points may change the gradient by up to a quarter, or by 0.04 × 10²¹ V/m² where it is small.", "Where the asymmetry is near 1, Vzz's sign and axis say little."]}, "run_times": {"this_property": ["r²SCAN single point with electric field gradients (11 atoms, 960 k-points): 31 s on 16 vCPUs (AMD EPYC).", "r²SCAN single point with electric field gradients (11 atoms, 432 k-points): 46 s on 4 vCPUs (AMD EPYC).", "r²SCAN single point (11 atoms, 432 k-points): 77 s on 4 vCPUs (AMD EPYC).", "Together these used 16 vCPU-minutes."]}}